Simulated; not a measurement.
{"series": "Ions by the loss of Br from SiMeₙBr2, in the gas", "what_changes": "the number of Me ligands, n", "about": "These values are gathered from the members' own records, and the series may have further members that aren't given here. A pair of members is compared in the methods that have both. The methods disagree on it if two put it in opposite orders, each by more than any stated margin, and it's otherwise too close to tell if one is within that margin. Signs are counted likewise. A percentage is null where the mean size is within the margin. Agreement between methods doesn't show that they're right.", "quantities": [{"quantity": "the threshold at 0 K of dissociative attachment, with the electron on what is lost, in eV", "methods_and_checks": ["A threshold is the least energy that an electron has to bring for the parts at rest, with no barrier or resonance calculated, and a negative one means that the step gives out energy. Single points in PySCF, in a triple-zeta basis with diffuse functions (quadruple zeta for CCSD(T)), on ωB97X-D3(BJ) structures, with a shared spin–orbit shift and, unless the value is vertical, zero-point energy. A member may never have been made. Each ion has the lowest form that any start reached. Other isomers weren't searched for, and may lie lower. Thresholds of attachment aren't checked against measurements."], "members": [{"member": "e⁻ + SiBr2 → SiBr + Br⁻", "ωB97M-V": 0.47, "PBE0-D3(BJ)": 0.43, "r²SCAN-D4": 0.4, "B2GP-PLYP-D3(BJ)": 0.42, "CCSD(T)": 0.36}, {"member": "e⁻ + SiMeBr2 → SiMeBr + Br⁻", "ωB97M-V": -0.75, "PBE0-D3(BJ)": -0.4, "r²SCAN-D4": -0.33, "B2GP-PLYP-D3(BJ)": -0.54, "CCSD(T)": -0.68}, {"member": "e⁻ + SiMe2Br2 → SiMe2Br + Br⁻", "ωB97M-V": 0.93, "PBE0-D3(BJ)": 0.81, "r²SCAN-D4": 0.74, "B2GP-PLYP-D3(BJ)": 0.87, "CCSD(T)": 0.87}], "agreement": {"margin": 0.05, "all methods": {"on_each_member's_sign": {"agree": 3, "disagree": 0}, "on_each_pair's_order": {"agree": 3, "disagree": 0}}, "PBE0-D3(BJ) against ωB97M-V": {"on_each_member's_sign": {"agree": 3, "disagree": 0}, "on_each_pair's_order": {"agree": 3, "disagree": 0}, "mean_difference": 0.0633, "mean_absolute_difference_as_percent_of_the_mean_size": 23.7, "mean_absolute_difference_in_changes_between_members_as_percent_of_their_mean_size": 28.0}, "r²SCAN-D4 against ωB97M-V": {"on_each_member's_sign": {"agree": 3, "disagree": 0}, "on_each_pair's_order": {"agree": 3, "disagree": 0}, "mean_difference": 0.0533, "mean_absolute_difference_as_percent_of_the_mean_size": 31.6, "mean_absolute_difference_in_changes_between_members_as_percent_of_their_mean_size": 36.3}, "B2GP-PLYP-D3(BJ) against ωB97M-V": {"on_each_member's_sign": {"agree": 3, "disagree": 0}, "on_each_pair's_order": {"agree": 3, "disagree": 0}, "mean_difference": 0.0333, "mean_absolute_difference_as_percent_of_the_mean_size": 14.9, "mean_absolute_difference_in_changes_between_members_as_percent_of_their_mean_size": 16.1}, "CCSD(T) against ωB97M-V": {"on_each_member's_sign": {"agree": 3, "disagree": 0}, "on_each_pair's_order": {"agree": 3, "disagree": 0}, "mean_difference": -0.0333, "mean_absolute_difference_as_percent_of_the_mean_size": 11.2, "mean_absolute_difference_in_changes_between_members_as_percent_of_their_mean_size": 10.7}}}, {"quantity": "the threshold at 0 K of dissociative ionisation, in eV", "methods_and_checks": ["A threshold is the least energy that an electron has to bring for the parts at rest, with no barrier or resonance calculated, and a negative one means that the step gives out energy. Single points in PySCF, in a triple-zeta basis with diffuse functions (quadruple zeta for CCSD(T)), on ωB97X-D3(BJ) structures, with a shared spin–orbit shift and, unless the value is vertical, zero-point energy. A member may never have been made. Each ion has the lowest form that any start reached. Other isomers weren't searched for, and may lie lower. The check that follows covers only the members that are marked as within it. On 16 measured thresholds of dissociative ionisation (of halomethanes, three hydrides and three carbonyls), ωB97M-V is off by a mean of 0.25 eV (2.1%), which passes the limit of 3% that was set beforehand, as do its trends."], "members": [{"member": "e⁻ + SiBr2 → SiBr⁺ + Br + 2 e⁻", "ωB97M-V": 10.8, "PBE0-D3(BJ)": 11.08, "r²SCAN-D4": 11.15, "B2GP-PLYP-D3(BJ)": 10.88, "CCSD(T)": 10.89}, {"member": "e⁻ + SiMeBr2 → SiMeBr⁺ + Br + 2 e⁻", "ωB97M-V": 10.95, "PBE0-D3(BJ)": 11.16, "r²SCAN-D4": 11.19, "B2GP-PLYP-D3(BJ)": 11.05, "CCSD(T)": 11.1}, {"member": "e⁻ + SiMe2Br2 → SiMe2Br⁺ + Br + 2 e⁻", "ωB97M-V": 10.72, "PBE0-D3(BJ)": 10.8, "r²SCAN-D4": 10.84, "B2GP-PLYP-D3(BJ)": 10.75, "CCSD(T)": 10.84}], "agreement": {"margin": 0.05, "all methods": {"on_each_member's_sign": {"agree": 3, "disagree": 0}, "on_each_pair's_order": {"agree": 1, "disagree": 0, "too_close_to_tell": 2}}, "PBE0-D3(BJ) against ωB97M-V": {"on_each_member's_sign": {"agree": 3, "disagree": 0}, "on_each_pair's_order": {"agree": 3, "disagree": 0}, "mean_difference": 0.19, "mean_absolute_difference_as_percent_of_the_mean_size": 1.8, "mean_absolute_difference_in_changes_between_members_as_percent_of_their_mean_size": 87.0}, "r²SCAN-D4 against ωB97M-V": {"on_each_member's_sign": {"agree": 3, "disagree": 0}, "on_each_pair's_order": {"agree": 2, "disagree": 0, "too_close_to_tell": 1}, "mean_difference": 0.237, "mean_absolute_difference_as_percent_of_the_mean_size": 2.2, "mean_absolute_difference_in_changes_between_members_as_percent_of_their_mean_size": 100.0}, "B2GP-PLYP-D3(BJ) against ωB97M-V": {"on_each_member's_sign": {"agree": 3, "disagree": 0}, "on_each_pair's_order": {"agree": 3, "disagree": 0}, "mean_difference": 0.07, "mean_absolute_difference_as_percent_of_the_mean_size": 0.6, "mean_absolute_difference_in_changes_between_members_as_percent_of_their_mean_size": 30.4}, "CCSD(T) against ωB97M-V": {"on_each_member's_sign": {"agree": 3, "disagree": 0}, "on_each_pair's_order": {"agree": 2, "disagree": 0, "too_close_to_tell": 1}, "mean_difference": 0.12, "mean_absolute_difference_as_percent_of_the_mean_size": 1.1, "mean_absolute_difference_in_changes_between_members_as_percent_of_their_mean_size": 26.1}}}, {"quantity": "the threshold at 0 K of dissociative attachment, with the electron on what remains, in eV", "methods_and_checks": ["A threshold is the least energy that an electron has to bring for the parts at rest, with no barrier or resonance calculated, and a negative one means that the step gives out energy. Single points in PySCF, in a triple-zeta basis with diffuse functions (quadruple zeta for CCSD(T)), on ωB97X-D3(BJ) structures, with a shared spin–orbit shift and, unless the value is vertical, zero-point energy. A member may never have been made. Each ion has the lowest form that any start reached. Other isomers weren't searched for, and may lie lower. Thresholds of attachment aren't checked against measurements."], "members": [{"member": "e⁻ + SiBr2 → SiBr⁻ + Br", "ωB97M-V": 2.46, "PBE0-D3(BJ)": 2.27, "r²SCAN-D4": 2.25, "B2GP-PLYP-D3(BJ)": 2.36, "CCSD(T)": 2.27}, {"member": "e⁻ + SiMeBr2 → SiMeBr⁻ + Br", "ωB97M-V": 1.6, "PBE0-D3(BJ)": 1.77, "r²SCAN-D4": 1.84, "B2GP-PLYP-D3(BJ)": 1.73, "CCSD(T)": 1.59}, {"member": "e⁻ + SiMe2Br2 → SiMe2Br⁻ + Br", "ωB97M-V": 2.43, "PBE0-D3(BJ)": 2.57, "r²SCAN-D4": 2.62, "B2GP-PLYP-D3(BJ)": 2.53, "CCSD(T)": 2.42}], "agreement": {"margin": 0.05, "all methods": {"on_each_member's_sign": {"agree": 3, "disagree": 0}, "on_each_pair's_order": {"agree": 2, "disagree": 0, "too_close_to_tell": 1}}, "PBE0-D3(BJ) against ωB97M-V": {"on_each_member's_sign": {"agree": 3, "disagree": 0}, "on_each_pair's_order": {"agree": 2, "disagree": 0, "too_close_to_tell": 1}, "mean_difference": 0.04, "mean_absolute_difference_as_percent_of_the_mean_size": 7.7, "mean_absolute_difference_in_changes_between_members_as_percent_of_their_mean_size": 41.9}, "r²SCAN-D4 against ωB97M-V": {"on_each_member's_sign": {"agree": 3, "disagree": 0}, "on_each_pair's_order": {"agree": 2, "disagree": 0, "too_close_to_tell": 1}, "mean_difference": 0.0733, "mean_absolute_difference_as_percent_of_the_mean_size": 9.9, "mean_absolute_difference_in_changes_between_members_as_percent_of_their_mean_size": 52.3}, "B2GP-PLYP-D3(BJ) against ωB97M-V": {"on_each_member's_sign": {"agree": 3, "disagree": 0}, "on_each_pair's_order": {"agree": 2, "disagree": 0, "too_close_to_tell": 1}, "mean_difference": 0.0433, "mean_absolute_difference_as_percent_of_the_mean_size": 5.1, "mean_absolute_difference_in_changes_between_members_as_percent_of_their_mean_size": 26.7}, "CCSD(T) against ωB97M-V": {"on_each_member's_sign": {"agree": 3, "disagree": 0}, "on_each_pair's_order": {"agree": 2, "disagree": 0, "too_close_to_tell": 1}, "mean_difference": -0.07, "mean_absolute_difference_as_percent_of_the_mean_size": 3.2, "mean_absolute_difference_in_changes_between_members_as_percent_of_their_mean_size": 20.9}}}]}